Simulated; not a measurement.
{"title": "SiH₂Cl₂(g) + Cl* → H* + SiHCl₃(g), at a surface Ge atom on Cl-covered Ge(110)", "sort": "exchange with a surface group", "process": "epitaxy on Ge from the vapour, or its doping, pretreatment or contamination", "equation": "SiH₂Cl₂(g) + Cl* → H* + SiHCl₃(g)", "surface": "Cl-covered Ge(110): unreconstructed. Each dangling bond bears Cl. That layer is crowded, so taking an atom from it also relieves strain. The site is a surface Ge atom. In the equation, * marks a group on the surface.", "molecules": ["dichlorosilane"], "series": [{"series": "exchange with a surface group, as the reaction changes (crystal: Ge; face: (110); cover of the other sites: Cl; at a surface Ge atom)", "what_changes": "the reaction", "here": "SiH₂Cl₂(g) + Cl* → H* + SiHCl₃(g)"}, {"series": "exchange with a surface group, as the crystal changes (reaction: SiH₂Cl₂(g) + Cl* → H* + SiHCl₃(g); face: (110); cover of the other sites: Cl)", "what_changes": "the crystal", "here": "Ge, at a surface Ge atom"}, {"series": "exchange with a surface group, as the face changes (reaction: SiH₂Cl₂(g) + Cl* → H* + SiHCl₃(g); crystal: Ge; cover of the other sites: Cl; at a surface Ge atom)", "what_changes": "the face", "here": "(110)"}], "method": {"slab": "The slab has 5 atomic layers, and was built at the bulk's r²SCAN+rVV10 lattice constants. Its lowest layer is held, as is the underside's ending of H. The top's reconstruction and cover were chosen, and weren't tested against others. For this record DFT relaxed all but the 24 held atoms of the slab's 84 (Ge₆₀H₁₂Cl₁₂), in a periodic cell of 12.00 by 11.31 Å at 90° (1.36 nm²) that is 30 Å high.", "dft": "Plane-wave PAW DFT in our DFT code, with a cutoff of 510 eV (around which the plane waves fade out), a 2×2 mesh of k-points shifted from Γ by 0.5 and 0.5 of a step, Gaussian smearing of 0.02 eV and a dipole correction. Each gas is one molecule in a box, at the same cutoff. Structures were converged on r²SCAN+rVV10's own forces, to 0.03 eV/Å unless a doubt says otherwise, by our optimiser, in which a learned potential only chooses the next point. Each energy is then a single point with a search for lower electronic states, magnetic ones included. The values in HSE06-D3(BJ), rev-vdW-DF2, RPBE and ωB97M-V are such single points on r²SCAN+rVV10's structures, and not those methods' own minima or saddles. RPBE has no dispersion term, so can put a state that dispersion binds, as it does a large adsorbed molecule, far too high.", "search": "Paths were searched with the potential PET-MAD (PET-MAD-S 1.6, learned from r²SCAN without spin), with D3(BJ) added. From 1 choice of reacting atoms it relaxed 101 poses with the bonds half made, tried to climb from 8 of them to saddles, and drove the bonds from 10 other starts, and found 17 paths, repeats included. 4 of the lowest paths were then tried in DFT. The record gives one that runs downhill from the gas if there is one, and otherwise the lowest, preferring those without side reactions. Each saddle has a negative curvature in DFT, and was followed down on both sides. A lower path, or another reaction altogether, may exist. Any barrier between the gas and the path's start wasn't searched for in DFT.", "clusters": "A value “on a cluster” is the slab's in ωB97M-V, plus the named method's less ωB97M-V's on H11Cl3Ge4Si, which is cut from each structure around the reacting atoms, with H on its 9 cut bonds. A gas is its own cluster. Those runs are our DFT code's, all-electron and scalar-relativistic, with the functionals in x2c-TZVPPall with added diffuse functions, and with no counterpoise correction. CCSD(T) is on restricted Hartree–Fock orbitals, with a frozen core and frozen natural orbitals, in x2c-TZVPPall, and MP2 adds the step to x2c-QZVPPall with diffuse functions, without extrapolating. Whatever the cluster leaves out, such as most of a molecule's binding by dispersion, stays the hybrid's. As a test of the cut, the change from r²SCAN+rVV10 to ωB97M-V in the barrier differs by 0.07 eV between cluster and slab, or 3% of that value.", "zero_point_terms": "They are harmonic, from the vibrations of 10 atoms at and around the reacting bonds, with all the others held. Each is for r²SCAN+rVV10's own states, and needn't suit a method whose value is between others.", "warnings": "The optimiser's points go through the program's interface for dynamics, which can warn of a trajectory's energy whenever the search jumps to an unrelated structure. A real change of electronic state at a given structure shows against its single point, and is then listed as a doubt."}, "known_errors": ["This sort of step hasn't been checked against measurements. Where 17 of our saddles' energies from the gas were set against experiments, mostly for small molecules on silicon and metals, r²SCAN+rVV10 was off by 0.38 eV on average (70% of their mean size), and too low in 16. On the same structures the error was 0.30 eV (55%) in rev-vdW-DF2, 0.28 eV (51%) in RPBE.", "In 94 random steps of this kind, a second search with two to four times the tries found a path more than 0.1 eV lower, or one with no barrier, in 6, where barriers averaged 1.0 eV. Six slower ones hadn't ended, and neither search can find a mechanism that wasn't among its routes.", "On our structures, mostly of non-metals, VASP's single points repeated 133 of r²SCAN+rVV10's barriers to 0.008 eV on average (1% of their mean size), and 159 reaction energies to 0.012 eV (1%). A finer k-mesh moved such values by under 0.01 eV on average (under 1%), and by 0.17 eV at most.", "Energies are electronic ones, extrapolated to no smearing, with no zero-point, thermal or entropy terms and no spin–orbit coupling. They hold for this slab and coverage, and the slab's size wasn't varied for this case."], "reacting_bonds": {"site_and_mechanism": "the two bonds swap partners", "bonds_to_form": ["H88–Ge8", "Si85–Cl83"], "bonds_to_break": ["H88–Si85", "Ge8–Cl83"]}, "outcome": "One saddle was found on the path.", "values": [{"quantity": "barrier", "definition": "The energy of the saddle less that of the adsorbed complex. The path itself starts 0.06 eV above the latter, and no barrier between those two was calculated.", "eV": {"r²SCAN+rVV10": 2.06, "CCSD(T) on a cluster": 2.29, "HSE06-D3(BJ)": 1.99, "rev-vdW-DF2": 1.98, "RPBE": 2.58, "ωB97M-V": 2.24}, "agreement": "The slab's 4 methods with dispersion span 0.26 eV, or 13% of r²SCAN+rVV10's value.", "zero_point_term_to_add_eV": {"r²SCAN+rVV10": -0.02}}, {"quantity": "saddle's energy from the gas", "definition": "The energy of the saddle less that of the reactants apart. It's negative where the saddle lies below the gas's level.", "eV": {"r²SCAN+rVV10": 1.73, "CCSD(T) on a cluster": 1.94, "HSE06-D3(BJ)": 1.67, "rev-vdW-DF2": 1.59, "RPBE": 2.72, "ωB97M-V": 1.89}, "agreement": "The slab's 4 methods with dispersion agree on the sign, and span 0.30 eV, or 17% of r²SCAN+rVV10's value. RPBE, without dispersion, has the same sign as r²SCAN+rVV10.", "zero_point_term_to_add_eV": {"r²SCAN+rVV10": -0.01}}, {"quantity": "reverse barrier", "definition": "The energy of the saddle less that of the path's end.", "eV": {"r²SCAN+rVV10": 2.76, "CCSD(T) on a cluster": 3.02, "HSE06-D3(BJ)": 2.7, "rev-vdW-DF2": 2.63, "RPBE": 3.52, "ωB97M-V": 2.96}, "agreement": "The slab's 4 methods with dispersion span 0.33 eV, or 12% of r²SCAN+rVV10's value.", "zero_point_term_to_add_eV": {"r²SCAN+rVV10": -0.01}}, {"quantity": "largest rise", "definition": "Each method's own largest rise from one state to a later one, between the reactants and the products, among the states that it calculated. In r²SCAN+rVV10 it's from the adsorbed complex to the saddle.", "eV": {"r²SCAN+rVV10": 2.06, "CCSD(T) on a cluster": 2.29, "HSE06-D3(BJ)": 1.99, "rev-vdW-DF2": 1.98, "RPBE": 2.72, "ωB97M-V": 2.24}, "agreement": "The slab's 4 methods with dispersion span 0.26 eV, or 13% of r²SCAN+rVV10's value.", "zero_point_term_to_add_eV": {"r²SCAN+rVV10": -0.02}}, {"quantity": "adsorption energy", "definition": "The energy of the adsorbed complex less that of the reactants apart. It's negative where the gas binds, before it reacts. Only places near the reacting sites were searched.", "eV": {"r²SCAN+rVV10": -0.33, "CCSD(T) on a cluster": -0.34, "HSE06-D3(BJ)": -0.32, "rev-vdW-DF2": -0.38, "RPBE": 0.14, "ωB97M-V": -0.35}, "agreement": "The slab's 4 methods with dispersion agree on the sign, and span 0.06 eV, or 18% of r²SCAN+rVV10's value. RPBE, without dispersion, has the opposite sign to r²SCAN+rVV10.", "zero_point_term_to_add_eV": {"r²SCAN+rVV10": 0.01}}, {"quantity": "reaction energy", "definition": "The energy of the products apart less that of the reactants apart. It's negative where the step releases energy. The surface after was relaxed from this path's end, and may not be in its lowest form.", "eV": {"r²SCAN+rVV10": -0.71, "CCSD(T) on a cluster": -0.7, "HSE06-D3(BJ)": -0.62, "rev-vdW-DF2": -0.72, "RPBE": -0.96, "ωB97M-V": -0.7}, "agreement": "The slab's 4 methods with dispersion agree on the sign, and span 0.10 eV, or 14% of r²SCAN+rVV10's value. RPBE, without dispersion, has the same sign as r²SCAN+rVV10.", "zero_point_term_to_add_eV": {"r²SCAN+rVV10": -0.01}}, {"quantity": "reaction energy before anything leaves", "definition": "The energy of the path's end less that of the reactants apart.", "eV": {"r²SCAN+rVV10": -1.03, "CCSD(T) on a cluster": -1.08, "HSE06-D3(BJ)": -1.03, "rev-vdW-DF2": -1.03, "RPBE": -0.8, "ωB97M-V": -1.07}, "agreement": "The slab's 4 methods with dispersion agree on the sign, and span 0.04 eV, or 4% of r²SCAN+rVV10's value. RPBE, without dispersion, has the same sign as r²SCAN+rVV10.", "zero_point_term_to_add_eV": {"r²SCAN+rVV10": 0.0}}, {"quantity": "desorption energy of what leaves", "definition": "The energy of the products apart less that of the path's end. It includes the surface's relaxation afterwards, and no barrier to it was searched for.", "eV": {"r²SCAN+rVV10": 0.32, "CCSD(T) on a cluster": 0.38, "HSE06-D3(BJ)": 0.41, "rev-vdW-DF2": 0.31, "RPBE": -0.16, "ωB97M-V": 0.37}, "agreement": "The slab's 4 methods with dispersion agree on the sign, and span 0.10 eV, or 31% of r²SCAN+rVV10's value. RPBE, without dispersion, has the opposite sign to r²SCAN+rVV10.", "zero_point_term_to_add_eV": {"r²SCAN+rVV10": -0.01}}], "rate_constants": {"about": "log₁₀ of rates in s⁻¹ over one saddle at one site, by harmonic transition-state theory. Each takes its method's energies, and r²SCAN+rVV10's quantum vibrations of the atoms that the zero-point terms cover, with those under 50 cm⁻¹ raised to that. The spread is that of the methods with dispersion. It isn't the whole error, since tunnelling, other paths, anharmonic motion and the other atoms' entropy are left out. None is given where a barrier is too low for the theory, or from a molecule that the method binds by under 3kT. They haven't been checked against measurements, and aren't rates of growth or etching.", "tables": [{"of": "From the gas over the saddle. It's for a free site and an ideal gas at 1 Torr, and holds while adsorbed molecules mostly desorb again. None is given where they would mostly fill the site.", "rates": [{"celsius": 300, "log10_per_second": {"r²SCAN+rVV10": -14.8, "CCSD(T) on a cluster": -16.7, "HSE06-D3(BJ)": -14.4, "rev-vdW-DF2": -13.7, "RPBE": -23.6, "ωB97M-V": -16.3}, "spread_in_decades": 3.0}, {"celsius": 400, "log10_per_second": {"r²SCAN+rVV10": -12.5, "CCSD(T) on a cluster": -14.1, "HSE06-D3(BJ)": -12.1, "rev-vdW-DF2": -11.5, "RPBE": -19.9, "ωB97M-V": -13.7}, "spread_in_decades": 2.6}, {"celsius": 500, "log10_per_second": {"r²SCAN+rVV10": -10.7, "CCSD(T) on a cluster": -12.1, "HSE06-D3(BJ)": -10.4, "rev-vdW-DF2": -9.9, "RPBE": -17.2, "ωB97M-V": -11.8}, "spread_in_decades": 2.2}]}, {"of": "From the adsorbed complex over the saddle. The molecule can desorb instead, so this doesn't rank gases by how readily they react.", "rates": [{"celsius": 300, "log10_per_second": {"r²SCAN+rVV10": -6.8, "CCSD(T) on a cluster": -8.8, "HSE06-D3(BJ)": -6.3, "rev-vdW-DF2": -6.2, "RPBE": null, "ωB97M-V": -8.4}, "spread_in_decades": 2.6}, {"celsius": 400, "log10_per_second": {"r²SCAN+rVV10": -4.2, "CCSD(T) on a cluster": -5.9, "HSE06-D3(BJ)": -3.7, "rev-vdW-DF2": -3.6, "RPBE": null, "ωB97M-V": -5.6}, "spread_in_decades": 2.3}, {"celsius": 500, "log10_per_second": {"r²SCAN+rVV10": -2.3, "CCSD(T) on a cluster": -3.7, "HSE06-D3(BJ)": -1.8, "rev-vdW-DF2": -1.7, "RPBE": null, "ωB97M-V": -3.4}, "spread_in_decades": 2.0}]}, {"of": "Backwards from the path's end over the saddle. The molecule can desorb instead, so this doesn't rank gases by how readily they react.", "rates": [{"celsius": 300, "log10_per_second": {"r²SCAN+rVV10": -12.6, "CCSD(T) on a cluster": -14.9, "HSE06-D3(BJ)": -12.1, "rev-vdW-DF2": -11.4, "RPBE": null, "ωB97M-V": -14.3}, "spread_in_decades": 3.5}, {"celsius": 400, "log10_per_second": {"r²SCAN+rVV10": -9.0, "CCSD(T) on a cluster": -11.0, "HSE06-D3(BJ)": -8.6, "rev-vdW-DF2": -8.0, "RPBE": null, "ωB97M-V": -10.5}, "spread_in_decades": 3.0}, {"celsius": 500, "log10_per_second": {"r²SCAN+rVV10": -6.4, "CCSD(T) on a cluster": -8.1, "HSE06-D3(BJ)": -6.0, "rev-vdW-DF2": -5.5, "RPBE": null, "ωB97M-V": -7.6}, "spread_in_decades": 2.6}]}]}, "states": {"about": "All of these are r²SCAN+rVV10's, unless a key names another method. An atom's number is its place in the cell, and a bonded neighbour is any atom within about 1.3 times the sum of the covalent radii, which at a saddle can be a mere contact. Energies count from the surface before the step, with any arriving gas far away. An imaginary wavenumber is from DFT's curvature along a direction that the optimiser's model gave, so its size is a lower limit. Stiff vibrations are the harmonic ones above 1300 cm⁻¹, of the atoms around the reacting bonds alone. Bader's charges are left out where their basins were doubtful, and on a slab with covalent bonds between like atoms, where their signs can mislead. Löwdin's are on another scale, and are too positive by the electrons that their orbitals miss, as their mean shows. A slab's gap and edges are those of the whole thin slab at its k-points, surface states and underside included, so they aren't the material's own. Those points omit Γ, so they can overstate even the slab's gap, and serve only to compare states. Where a molecule has no bound empty level, its LUMO is a state of its box. The dipole is the whole cell's, and is positive where its positive end is on top.", "in_order": [{"state": "the surface before the step", "is": "a minimum", "lengths_Å": {"Ge8–Cl83": 2.14}, "bonded_neighbours_Å": {"Ge8": "Cl83 2.14, Ge5 2.41, Ge4 2.41, Ge20 2.43", "Cl83": "Ge8 2.14"}, "loewdin_charges_e": {"Ge8": 0.3, "Cl83": -0.18, "mean of all atoms": 0.03}, "gap_eV": {"r²SCAN+rVV10": 1.99, "HSE06-D3(BJ)": 2.4}, "band_edges_from_the_vacuum_eV": {"r²SCAN+rVV10": {"highest_filled": -6.7, "lowest_empty": -4.71}, "HSE06-D3(BJ)": {"highest_filled": -6.96, "lowest_empty": -4.56}}, "dipole_e_Å": -1.37}, {"state": "the arriving gas", "is": "a molecule of SiH₂Cl₂", "lengths_Å": {"H88–Si85": 1.47}, "stiff_vibrations_per_cm": [2268, 2280], "bonded_neighbours_Å": {"Si85": "H88 1.47, H89 1.47, Cl86 2.04, Cl87 2.04", "H88": "Si85 1.47"}, "loewdin_charges_e": {"Si85": 0.97, "H88": -0.08, "mean of all atoms": 0.07}, "homo_lumo_gap_eV": {"r²SCAN+rVV10": 7.38, "HSE06-D3(BJ)": 8.03}}, {"state": "the adsorbed complex", "is": "a minimum off the path, the lowest that was found with the gas whole, which may lie at another site", "energy_eV": -0.33, "lengths_Å": {"H88–Si85": 1.47, "Si85–Cl83": 3.74, "Cl86–Cl83": 3.64}, "stiff_vibrations_per_cm": [2265, 2280], "bonded_neighbours_Å": {"Cl83": "Ge8 2.14", "Si85": "H88 1.47, H89 1.47, Cl87 2.04, Cl86 2.04", "Cl86": "Si85 2.04", "H88": "Si85 1.47"}, "loewdin_charges_e": {"Cl83": -0.19, "Si85": 0.95, "Cl86": -0.24, "H88": -0.09, "mean of all atoms": 0.03}, "gap_eV": {"r²SCAN+rVV10": 1.91, "HSE06-D3(BJ)": 2.32}, "dipole_e_Å": -1.32}, {"state": "the path's start", "is": "a minimum", "energy_eV": -0.27, "lengths_Å": {"H88–Ge8": 4.66, "Si85–Cl83": 3.6, "H88–Si85": 1.47, "Ge8–Cl83": 2.15}}, {"state": "the saddle", "is": "a saddle", "energy_eV": 1.73, "lengths_Å": {"H88–Ge8": 1.73, "Si85–Cl83": 2.27, "H88–Si85": 1.79, "Ge8–Cl83": 2.36}, "angles_deg": {"Si85–H88–Ge8": 127, "Cl83–Ge8–H88": 72, "H88–Si85–Cl83": 73, "Ge8–Cl83–Si85": 86}, "imaginary_wavenumber_per_cm": 133, "stiff_vibrations_per_cm": [1376, 2298], "bonded_neighbours_Å": {"Ge8": "H88 1.73, Cl83 2.36, Ge4 2.41, Ge5 2.41, Ge20 2.55", "Cl83": "Si85 2.27, Ge8 2.36", "Si85": "H89 1.47, H88 1.79, Cl87 2.04, Cl86 2.07, Cl83 2.27", "H88": "Ge8 1.73, Si85 1.79"}, "loewdin_charges_e": {"Ge8": 0.29, "Cl83": -0.11, "Si85": 0.99, "H88": -0.14, "mean of all atoms": 0.03}, "gap_eV": {"r²SCAN+rVV10": 1.82, "HSE06-D3(BJ)": 2.22}, "dipole_e_Å": -1.32}, {"state": "the path's end", "is": "a minimum", "energy_eV": -1.03, "lengths_Å": {"H88–Ge8": 1.52, "Si85–Cl83": 2.04, "H88–Si85": 4.49, "Ge8–Cl83": 4.05}, "stiff_vibrations_per_cm": [2182, 2309], "bonded_neighbours_Å": {"Ge8": "H88 1.52, Ge4 2.40, Ge5 2.41, Ge20 2.41", "Cl83": "Si85 2.04", "Si85": "H89 1.46, Cl86 2.03, Cl87 2.03, Cl83 2.04", "H88": "Ge8 1.52"}, "loewdin_charges_e": {"Ge8": 0.11, "Cl83": -0.23, "Si85": 1.08, "H88": 0.03, "mean of all atoms": 0.03}, "gap_eV": {"r²SCAN+rVV10": 1.94, "HSE06-D3(BJ)": 2.35}, "dipole_e_Å": -1.35}, {"state": "the surface after the step", "is": "a minimum", "lengths_Å": {"H88–Ge8": 1.52}, "stiff_vibrations_per_cm": [2158], "bonded_neighbours_Å": {"Ge8": "H88 1.52, Ge5 2.41, Ge4 2.41, Ge20 2.41", "H88": "Ge8 1.52"}, "loewdin_charges_e": {"Ge8": 0.11, "H88": 0.04, "mean of all atoms": 0.03}, "gap_eV": {"r²SCAN+rVV10": 1.95, "HSE06-D3(BJ)": 2.35}, "band_edges_from_the_vacuum_eV": {"r²SCAN+rVV10": {"highest_filled": -6.63, "lowest_empty": -4.68}, "HSE06-D3(BJ)": {"highest_filled": -6.87, "lowest_empty": -4.52}}, "dipole_e_Å": -1.31}, {"state": "the leaving gas", "is": "a molecule of SiHCl₃", "lengths_Å": {"Si85–Cl83": 2.03}, "stiff_vibrations_per_cm": [2302], "bonded_neighbours_Å": {"Cl83": "Si85 2.03", "Si85": "H89 1.47, Cl86 2.03, Cl87 2.03, Cl83 2.03"}, "loewdin_charges_e": {"Cl83": -0.22, "Si85": 1.09, "mean of all atoms": 0.07}, "homo_lumo_gap_eV": {"r²SCAN+rVV10": 7.45, "HSE06-D3(BJ)": 8.21}}]}, "structures": {"about": "Positions in Å of the reacting groups and the atoms that hold them, with the vacuum along +z. The slab is periodic in its plane, so two bonded atoms may be printed a cell apart. The minima and saddles are r²SCAN+rVV10's.", "the path's start": "Ge4 2.00 4.25 15.06; Ge5 6.01 4.25 15.05; Ge8 4.00 5.57 15.21; Ge20 4.00 7.08 13.27; Cl83 3.99 6.13 17.29; Si85 4.47 4.04 20.19; Cl86 2.89 5.25 20.65; Cl87 5.04 2.99 21.84; H88 4.03 3.08 19.16; H89 5.60 4.88 19.77", "the saddle": "Ge4 1.94 4.22 15.01; Ge5 6.06 4.24 15.10; Ge8 3.98 5.44 15.37; Ge20 3.99 6.96 13.32; Cl83 3.85 7.43 16.62; Si85 4.16 6.12 18.45; Cl86 4.18 7.79 19.68; Cl87 2.72 4.99 19.33; H88 3.98 5.02 17.05; H89 5.55 5.65 18.49", "the path's end": "Ge4 2.06 4.33 15.14; Ge5 5.94 4.33 15.11; Ge8 4.00 5.75 15.16; Ge20 4.00 7.06 13.14; Cl83 4.24 6.06 19.18; Si85 5.23 4.64 20.26; Cl86 5.34 5.24 22.19; Cl87 4.22 2.88 20.16; H88 4.01 6.60 16.41; H89 6.58 4.47 19.72"}, "run_times": ["relaxations with the learned potential PET-MAD and D3(BJ) (84 atoms): 39 s on 8 vCPUs (AMD EPYC).", "search for the step's paths with the learned potential PET-MAD and D3(BJ) (89 atoms): 1,065 s on 16 vCPUs (AMD EPYC).", "r²SCAN+rVV10 relaxation in our DFT code, with the learned potential PET-MAD choosing the steps, 4 runs (84 to 89 atoms): 69 to 193 s each on 16 vCPUs (AMD EPYC, Intel Xeon).", "r²SCAN+rVV10 single point in our DFT code, with a search for lower electronic states, 7 runs (84 to 89 atoms): 152 to 447 s each on 16 vCPUs (AMD EPYC, Intel Xeon).", "r²SCAN+rVV10 relaxation of a molecule in our DFT code, with the learned potential PET-MAD choosing the steps, 2 runs (5 atoms): 17 to 51 s each on 8 vCPUs (AMD EPYC, Intel Xeon).", "r²SCAN+rVV10 single point of a molecule in our DFT code, with a search for lower electronic states, 2 runs (5 atoms): 21 to 52 s each on 8 vCPUs (AMD EPYC, Intel Xeon).", "r²SCAN+rVV10 search for saddles and their ends in our DFT code, with the learned potential PET-MAD choosing the steps (89 atoms): 4,990 s on 16 vCPUs (AMD EPYC).", "rev-vdW-DF2 single point of a molecule in our DFT code, with a search for lower electronic states, 2 runs (5 atoms): 11 to 41 s each on 8 vCPUs (AMD EPYC, Intel Xeon).", "RPBE single point of a molecule in our DFT code, with a search for lower electronic states, 2 runs (5 atoms): 7 to 24 s each on 8 vCPUs (AMD EPYC, Intel Xeon).", "HSE06-D3(BJ) single point of a molecule in our DFT code, with a search for lower electronic states, 2 runs (5 atoms): 16 to 47 s each on 8 vCPUs (AMD EPYC, Intel Xeon).", "ωB97M-V single point of a molecule in our DFT code, with a search for lower electronic states, 2 runs (5 atoms): 42 to 262 s each on 8 vCPUs (AMD EPYC, Intel Xeon).", "rev-vdW-DF2 single point in our DFT code, with a search for lower electronic states (84 atoms): 93 s on 16 vCPUs (AMD EPYC).", "RPBE single point in our DFT code, with a search for lower electronic states (84 atoms): 94 s on 16 vCPUs (AMD EPYC).", "HSE06-D3(BJ) single point in our DFT code, with a search for lower electronic states (84 atoms): 21 s on one H200.", "ωB97M-V single point in our DFT code, with a search for lower electronic states (84 atoms): 66 s on one H200.", "rev-vdW-DF2 single points on 4 structures in our DFT code, with a search for lower electronic states (89 atoms): 878 s on 16 vCPUs (Intel Xeon).", "RPBE single points on 4 structures in our DFT code, with a search for lower electronic states (89 atoms): 498 s on 16 vCPUs (Intel Xeon 6975P-C).", "HSE06-D3(BJ) single points on 4 structures in our DFT code, with a search for lower electronic states (89 atoms): 105 s on one H100.", "ωB97M-V single points on 4 structures in our DFT code, with a search for lower electronic states (89 atoms): 314 s on one H100.", "r²SCAN+rVV10 force constants by finite differences in our DFT code, 5 runs (84 to 89 atoms): 479 to 1,517 s each on 16 vCPUs (AMD EPYC, Intel Xeon).", "r²SCAN+rVV10 force constants by finite differences in our DFT code, 2 runs (5 atoms): 58 to 307 s each on 8 vCPUs (AMD EPYC, Intel Xeon).", "single points of a molecule or a capped cluster in HSE06-D3(BJ), ωB97M-V, r²SCAN+rVV10, in a triple-zeta basis, in our DFT code, 7 runs (5 to 19 atoms): 3 to 180 s each on 8 vCPUs (AMD EPYC, Intel Xeon).", "CCSD(T) of a molecule or a capped cluster in a triple-zeta basis, with MP2 in a quadruple-zeta one, in our DFT code, 2 runs (14 atoms): 50 to 116 s each on 16 vCPUs (AMD EPYC, Intel Xeon).", "CCSD(T) of a molecule or a capped cluster in a triple-zeta basis, with MP2 in a quadruple-zeta one, in our DFT code, 2 runs (5 atoms): 5 to 95 s each on 8 vCPUs (AMD EPYC, Intel Xeon).", "CCSD(T) of a molecule or a capped cluster in a triple-zeta basis, with MP2 in a quadruple-zeta one, in our DFT code, 3 runs (19 atoms): 56 to 210 s each on 32 vCPUs (AMD EPYC)."]}